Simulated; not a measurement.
{"formula": "BaSrCaMgSi2O8", "space_group": "P3m1", "property": "relaxed structure and formation energy", "method": {"name": "r²SCAN", "program": "dft", "known_error": "On oxides and halides in our tests, it missed measured formation enthalpies by 0.07 eV per atom and volumes by 1% on average. Its competing phases and elements may have used one too. Put on one zero, their energies agreed within 0.13 meV per atom in nine of ten, but about one magnetic run in fifty ended in another state."}, "notes": ["A learned potential took the relaxation's first steps, and DFT finished it. No distortion of lower symmetry was looked for, except any that an order of spins or orbitals brings, so the crystal may be unstable against one.", "The hull is built from a list of measured and predicted phases of these elements, in the same method. Most of those were relaxed by a learned potential and then loosely by DFT, which in a few left the potential's cell as it was.", "A label such as Si1 counts that element's sites, in the structure's order.", "Our list of phases has no other structure of this formula, so none was compared.", "The relaxed crystal is itself among the listed phases, one from the Materials Project.", "The gap in r²SCAN is typically 20 to 30% too narrow, by our tests."], "values": {"formation_energy_eV_per_atom": -3.254, "energy_above_hull_meV_per_atom": 14, "cohesive_energy_eV_per_atom": 6.09, "band_gap_eV": 5.74, "gap_is_direct": false, "least_direct_gap_eV": 5.77, "density_g_per_cm3": 4.4, "volume_Å3_per_atom": 12.75, "magnetic_order": "none", "dimensions_of_bonding": 3, "is_polar": true, "nearest_neighbours_Å": {"Si–O": 1.59, "Mg–O": 2.06, "Ca–O": 2.26, "Sr–O": 2.35, "Ba–O": 2.77}, "neighbours": {"Ba": "12 O (3 at 2.77, 3 at 2.78 and 6 at 3.15 Å)", "Sr": "10 O (1 at 2.35, 6 at 2.74 and 3 at 2.75 Å)", "Ca": "10 O (1 at 2.26, 6 at 2.73 and 3 at 2.79 Å)", "Mg": "6 O at 2.06 Å [MgO₆ octahedron]", "Si1 and Si2": "4 O at 1.59 to 1.64 Å [SiO₄ tetrahedron, angles 104 to 114°]", "O1": "1 Si at 1.59 Å, 1 Sr at 2.35 Å and 3 Ba at 3.15 Å", "O2": "1 Si at 1.62 Å, 1 Ca at 2.26 Å and 3 Ba at 3.15 Å", "O3": "1 Si at 1.64 Å, 1 Mg at 2.06 Å, 2 Ca at 2.73 Å, 1 Sr at 2.75 Å and 1 Ba at 2.77 Å", "O4": "1 Si at 1.64 Å, 1 Mg at 2.06 Å, 2 Sr at 2.74 Å, 1 Ba at 2.78 Å and 1 Ca at 2.79 Å"}, "shortest_distances_of_other_pairs_Å": {"Sr–Si": 2.97, "Ca–Si": 3.03, "Sr–Mg": 3.33, "Ca–Mg": 3.35, "Ba–Mg": 3.45, "Ba–Si": 3.52, "Mg–Si": 3.67, "Sr–Ca": 3.85, "Ba–Ca": 3.91, "Ba–Sr": 3.95}, "lowest_mixture_of_other_formulas": [{"formula": "BaCa2MgSi2O8", "space_group": "P-3", "share_of_atoms": 0.5, "formation_energy_eV_per_atom": -3.267, "structure_is_from": "the Materials Project"}, {"formula": "BaSr2MgSi2O8", "space_group": "P-3m1", "share_of_atoms": 0.5, "formation_energy_eV_per_atom": -3.267, "structure_is_from": "the Materials Project"}], "energy_above_that_mixture_meV_per_atom": 14}, "structure": {"cell": {"a": 5.463, "c": 6.908}, "sites": [["Ba", "1a", 0, 0, 0], ["Sr", "1b", "1/3", "2/3", 0.3441], ["Ca", "1c", "2/3", "1/3", 0.6645], ["Mg", "1a", 0, 0, 0.5009], ["Si", "1b", "1/3", "2/3", 0.7739], ["Si", "1c", "2/3", "1/3", 0.2262], ["O", "1b", "1/3", "2/3", 0.0046], ["O", "1c", "2/3", "1/3", 0.9923], ["O", "3d", 0.1747, 0.8253, 0.6783], ["O", "3d", 0.8247, 0.1753, 0.3231]], "relaxed_in": "r²SCAN", "before_relaxation": {"source": "a calculated one from the Materials Project", "space_group": "P3m1", "cell": {"a": 5.532, "c": 6.991}, "sites": [["Ba", "1a", 0, 0, 0], ["Sr", "1b", "1/3", "2/3", 0.3417], ["Ca", "1c", "2/3", "1/3", 0.6684], ["Mg", "1a", 0, 0, 0.501], ["Si", "1b", "1/3", "2/3", 0.7733], ["Si", "1c", "2/3", "1/3", 0.2271], ["O", "1b", "1/3", "2/3", 0.0036], ["O", "1c", "2/3", "1/3", 0.9937], ["O", "3d", 0.1746, 0.8254, 0.6787], ["O", "3d", 0.8248, 0.1752, 0.3228]]}}, "notes_on_the_results": {"notes": ["Through its 12 O, Ba shares faces with 3 Sr, 3 Ca and 2 Mg, edges with 6 Ba and 6 Si, and corners with 3 Sr and 3 Ca. Through its 10 O, Sr shares faces with 3 Ba, 3 Ca, 3 Mg and 1 Si, edges with 3 Si, and corners with 3 Ba, 6 Sr and 1 Si. Through its 10 O, Ca shares faces with 3 Ba, 3 Sr, 3 Mg and 1 Si, edges with 3 Si, and corners with 3 Ba, 6 Ca and 1 Si. Through its 6 O, Mg shares faces with 2 Ba, 3 Sr and 3 Ca, and corners with 6 Si. Through its 4 O, Si1 shares a face with 1 Sr, edges with 3 Ba and 3 Ca, and corners with 1 Sr and 3 Mg. Through its 4 O, Si2 shares a face with 1 Ca, edges with 3 Ba and 3 Sr, and corners with 1 Ca and 3 Mg.", "The formation energy is relative to bcc Ba, fcc Sr (ferromagnetic in r²SCAN, unlike the real metal; the moments lower that metal by about 8 meV per Sr atom), fcc Ca, hcp Mg, diamond Si and O₂ molecules.", "No moments survive from a start with parallel spins.", "The band gap is indirect, from K to Γ. The least direct gap lies at Γ."]}, "run_times": {"relaxation_and_ground_state": ["The learned potential PET-MAD, first guess at the structure, which DFT may not use (14 atoms): 11 s on 4 vCPUs (AMD EPYC).", "r²SCAN single point, 2 runs (14 atoms): 21 s (72 k-points, spin-polarised) and 24 s (288 k-points) on 4 vCPUs (AMD EPYC).", "r²SCAN relaxation (14 atoms, 72 k-points, 5 steps): 20 s on 4 vCPUs (AMD EPYC).", "r²SCAN single point with band energies, 2 runs (14 atoms, 72 k-points): 16 s (bands at 11 k-points) and 23 s (bands at 39 k-points) on 4 vCPUs (AMD EPYC).", "Together these used 7.7 vCPU-minutes."]}}